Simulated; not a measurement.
{"material": "amorphous Ga₆₆Mg₁₉Zn₁₀In₅ oxide", "family": "amorphous oxide semiconductors", "design": {"base": "Ga", "second": "In", "second_percent": 5, "third": "Zn", "third_percent": 10, "fourth": "Mg", "fourth_percent": 19}, "nominal_atomic_percent": {"Ga": 28.03, "In": 2.12, "Mg": 8.07, "O": 57.54, "Zn": 4.25}, "method": "One cell of this glass, which learned potentials quenched from the melt and DFT then relaxed. One cell's values scatter about the glass's. Springs kept the hot anions from pairing. So fast a quench leaves more disorder than a real glass has, and the composition may really crystallise or unmix. VASP then calculated the cells in r²SCAN+rVV10 at one k-point, without spin. A cell counts as relaxed if no force is over 0.15 eV/Å. A learned potential proposes how the ions follow a strain or a field, and directions in which it slides are pinned. That can leave one cell's modulus a fifth too high. The moduli are Voigt's averages, an upper bound. Neighbours are counted within 1.32 times the cation's usual distance to its three nearest anions, and their means are over the cations. The mean bond length averages each kind of bond's median. The formation energy is from the elements' crystals and molecules, whose runs had their own cutoff and k-meshes, with no correction. The electrons' responses are plain r²SCAN's. The spectrum is of independent electrons on a finer mesh, with the empty bands raised by HSE06's shift. Tauc's line is fitted where α is 30,000 to 200,000 per cm, and no gap is given where it ends well below the cells' lowest transitions. The index is at 633 nm, from ε∞ in a finite field, with that spectrum's dispersion.", "check_against_measurements": {"summary": "Against measurements on dense films and bulk glasses of oxides and oxynitrides, this method's mean error, and its root-mean-square error in a change, were: density 1% low and 5% (45 cases); Young's modulus 18% low and 21% (29 cases); index 1% high and 3% (34 cases); dielectric constant κ 3% low and 37% (76 cases); Tauc gap 13% low and 23% (31 cases, and 1 with no value). Over amorphous materials of all sorts, they were 1% high and 2% for 50 bond lengths, and 1% high and 13% for 53 coordination numbers. No formation energy or thermal conductivity was compared.", "properties": {"density": {"bar": "met", "least_change_taken_as_resolved": "12%"}, "Young's modulus": {"bar": "missed, with an error in a change of 21% (23% among films), against a bar of 11% and 64% for predicting no change", "least_change_taken_as_resolved": "26%"}, "refractive index": {"bar": "missed, with an error in a change of 4.1% among films, against a bar of 3.5% and 19% for predicting no change", "least_change_taken_as_resolved": "7%"}, "dielectric constant κ": {"bar": "missed, with an error in a change of 37% (45% among films), against a bar of 15% and 90% for predicting no change", "least_change_taken_as_resolved": "57%"}, "mean bond length": {"bar": "missed, with an error in a change of 2.7% among films, against a bar of 2% and 22% for predicting no change", "least_change_taken_as_resolved": "4%"}, "mean coordination number": {"bar": "missed, with an error in a change of 13% (15% among films), against a bar of 10% and 69% for predicting no change", "least_change_taken_as_resolved": "17%"}}}, "atoms_in_the_cell": {"Ga": 28, "In": 2, "Mg": 8, "O": 57, "Zn": 4}, "density_g_per_cm3": 5.022, "youngs_modulus_gpa": 115.368, "mean_coordination": 4.643, "mean_bond_length_angstrom": 1.943, "formation_energy_ev_per_atom": -2.11, "static_dielectric_constant": 11.166, "refractive_index": 1.881, "bulk_modulus_gpa": 107.536, "shear_modulus_gpa": 43.66, "electronic_dielectric_constant": 3.427, "hse06_gap_between_levels_at_gamma_ev": 3.427, "failures": [], "structure_from_the_learned_potential": {"cubic_cell_side_angstrom": 10.587, "positions_angstrom": {"Ga": [[2.607, 7.159, 2.865], [5.762, 6.819, 3.254], [3.44, 8.03, 9.026], [1.514, 5.404, 5.524], [1.124, 2.125, 5.96], [0.847, 6.29, 10.371], [6.749, 5.25, 5.743], [0.569, 7.448, 7.746], [9.828, 3.409, 1.054], [4.111, 4.245, 3.684], [5.075, 8.077, 0.551], [8.558, 7.438, 10.228], [4.19, 1.612, 5.554], [5.04, 9.721, 3.721], [1.718, 1.188, 0.954], [7.108, 2.621, 6.994], [2.896, 9.566, 6.371], [6.514, 1.767, 3.019], [0.189, 1.733, 8.953], [3.596, 3.838, 0.174], [6.509, 4.377, 1.546], [9.097, 0.235, 6.576], [5.981, 10.466, 7.654], [7.125, 9.977, 1.285], [0.046, 8.41, 2.252], [9.337, 0.668, 2.321], [4.124, 4.247, 6.97], [8.106, 7.82, 7.354]], "In": [[7.333, 1.979, 10.148], [9.44, 3.268, 4.386]], "Mg": [[7.997, 8.614, 4.3], [4.326, 0.355, 0.79], [1.967, 10.301, 3.666], [5.38, 7.529, 6.365], [9.04, 4.781, 9.125], [0.097, 8.297, 5.082], [9.911, 9.904, 9.815], [1.693, 4.319, 8.539]], "O": [[3.544, 9.323, 4.629], [10.165, 3.231, 9.835], [1.337, 2.477, 7.742], [3.561, 3.361, 5.198], [4.189, 0.327, 7.052], [7.83, 10.114, 2.977], [4.309, 7.084, 2.141], [0.29, 6.646, 6.048], [1.895, 4.702, 10.571], [6.041, 8.27, 4.369], [5.819, 3.492, 3.02], [8.98, 9.111, 5.937], [3.254, 3.932, 2.087], [6.163, 1.194, 1.274], [2.35, 0.937, 5.292], [9.431, 7.573, 3.441], [4.056, 9.343, 10.183], [1.144, 9.104, 6.687], [1.253, 6.834, 1.575], [0.688, 3.765, 5.171], [0.205, 1.996, 1.781], [1.647, 7.681, 9.294], [7.781, 3.759, 5.63], [7.682, 3.333, 8.549], [2.571, 5.243, 6.977], [7.288, 0.82, 6.62], [5.327, 9.48, 1.92], [3.69, 3.686, 8.73], [4.585, 6.808, 9.854], [0.899, 0.463, 10.074], [5.818, 0.905, 9.168], [5.289, 2.695, 6.776], [7.605, 6.834, 5.856], [9.997, 1.484, 5.555], [8.582, 0.441, 0.491], [2.504, 5.626, 3.933], [7.992, 3.56, 0.813], [6.997, 8.368, 0.308], [3.254, 1.948, 0.024], [9.479, 8.245, 8.56], [5.439, 4.288, 0.077], [0.059, 10.18, 2.945], [7.72, 6.368, 8.864], [3.756, 8.158, 7.234], [5.292, 5.588, 4.538], [6.491, 8.747, 7.5], [1.465, 8.337, 3.608], [9.525, 5.912, 0.333], [5.371, 0.905, 4.228], [2.811, 0.292, 2.067], [9.455, 0.61, 8.331], [8.345, 2.074, 3.13], [7.065, 6.016, 2.235], [5.527, 5.508, 7.151], [0.197, 5.699, 8.614], [9.786, 8.544, 0.617], [10.137, 4.461, 2.616]], "Zn": [[4.059, 1.777, 8.726], [5.912, 5.578, 9.151], [9.068, 6.095, 2.285], [1.499, 4.718, 2.206]]}}, "structure_relaxed_by_dft": {"cubic_cell_side_angstrom": 10.549, "positions_angstrom": {"Ga": [[2.606, 7.166, 2.892], [5.747, 6.802, 3.239], [3.417, 8.0, 8.983], [1.5, 5.398, 5.515], [1.135, 2.116, 5.931], [0.841, 6.286, 10.342], [6.721, 5.222, 5.719], [0.552, 7.432, 7.721], [9.822, 3.448, 1.027], [4.091, 4.23, 3.685], [5.051, 8.037, 0.537], [8.525, 7.394, 10.181], [4.178, 1.608, 5.544], [5.006, 9.691, 3.692], [1.729, 1.172, 0.968], [7.09, 2.597, 6.958], [2.854, 9.543, 6.347], [6.504, 1.749, 3.022], [0.213, 1.71, 8.924], [3.589, 3.828, 0.175], [6.502, 4.349, 1.553], [9.068, 0.227, 6.551], [5.943, 10.41, 7.646], [7.112, 9.934, 1.27], [0.057, 8.387, 2.241], [9.316, 0.691, 2.292], [4.097, 4.243, 6.958], [8.062, 7.775, 7.316]], "In": [[7.319, 1.973, 10.1], [9.419, 3.267, 4.365]], "Mg": [[7.953, 8.594, 4.288], [4.335, 0.355, 0.771], [1.965, 10.259, 3.657], [5.33, 7.496, 6.313], [9.013, 4.757, 9.058], [0.065, 8.264, 5.073], [9.89, 9.85, 9.771], [1.673, 4.303, 8.525]], "O": [[3.529, 9.245, 4.613], [10.162, 3.236, 9.768], [1.376, 2.451, 7.714], [3.511, 3.348, 5.197], [4.153, 0.329, 7.056], [7.806, 10.094, 2.972], [4.288, 7.048, 2.125], [0.248, 6.618, 6.025], [1.876, 4.695, 0.009], [6.016, 8.251, 4.355], [5.805, 3.48, 3.039], [8.934, 9.069, 5.913], [3.245, 3.891, 2.087], [6.148, 1.197, 1.269], [2.347, 0.901, 5.273], [9.389, 7.571, 3.434], [4.05, 9.323, 10.12], [1.096, 9.089, 6.675], [1.257, 6.849, 1.583], [0.691, 3.757, 5.157], [0.223, 2.02, 1.762], [1.619, 7.692, 9.281], [7.761, 3.734, 5.596], [7.668, 3.321, 8.509], [2.548, 5.253, 6.978], [7.25, 0.791, 6.591], [5.316, 9.437, 1.897], [3.663, 3.676, 8.713], [4.538, 6.752, 9.816], [0.92, 0.43, 10.043], [5.794, 0.902, 9.152], [5.272, 2.696, 6.75], [7.586, 6.803, 5.8], [9.965, 1.477, 5.525], [8.568, 0.438, 0.472], [2.499, 5.613, 3.927], [7.981, 3.543, 0.805], [6.969, 8.329, 0.276], [3.248, 1.931, 0.027], [9.428, 8.223, 8.531], [5.438, 4.257, 0.077], [0.094, 10.17, 2.887], [7.694, 6.323, 8.814], [3.712, 8.115, 7.188], [5.254, 5.577, 4.53], [6.437, 8.686, 7.476], [1.443, 8.317, 3.647], [9.496, 5.862, 0.336], [5.35, 0.898, 4.228], [2.845, 0.275, 2.077], [9.415, 0.607, 8.31], [8.328, 2.085, 3.118], [7.052, 6.002, 2.221], [5.503, 5.5, 7.127], [0.194, 5.686, 8.576], [9.736, 8.504, 0.613], [10.117, 4.466, 2.622]], "Zn": [[4.009, 1.752, 8.695], [5.89, 5.541, 9.115], [9.043, 6.09, 2.29], [1.508, 4.714, 2.209]]}}, "run_times": ["melt and quench on the learned potential PET-MAD-S 1.6 (with VASP's single points, to correct its pressure), 6 runs (99 to 101 atoms): 1,807 to 3,764 s each on 16 vCPUs (AMD EPYC, Intel Xeon).", "r²SCAN+rVV10 relaxation in VASP, 6 runs (99 to 101 atoms): 641 to 3,302 s each on 16 vCPUs (AMD EPYC, Intel Xeon).", "r²SCAN response to a field in VASP, 4 runs (99 to 101 atoms): 2,350 to 2,851 s each on 16 vCPUs (AMD EPYC).", "r²SCAN+rVV10 force constants in VASP, 4 runs (99 to 101 atoms): 1,306 to 1,602 s each on 16 vCPUs (AMD EPYC).", "r²SCAN+rVV10 elastic constants in VASP, 6 runs (99 to 101 atoms): 1,665 to 3,200 s each on 16 vCPUs (AMD EPYC, Intel Xeon).", "HSE06 levels in VASP, 4 runs (99 to 101 atoms): 309 to 505 s each on 16 vCPUs (AMD EPYC).", "r²SCAN optical spectrum in VASP, 4 runs (99 to 101 atoms): 1,723 to 2,772 s each on 16 vCPUs (AMD EPYC, Intel Xeon)."]}